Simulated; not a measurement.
{"formula": "Hf5Al3N", "space_group": "P6_3/mcm", "property": "dilute substitutional solute", "of": {"solute": "Co"}, "method": {"name": "r²SCAN supercell, relaxed in a fixed cell and corrected for its strain", "program": "dft", "known_error": "In pure non-magnetic metals, plain r²SCAN missed 22 measured heats of solution by 0.13 eV on average and up to 0.5, 32 changes of volume by 0.6 Å³ and up to 3.8, with transition metals' the worst, and 18 bindings with a vacancy by 0.07 eV and up to 0.2, and all three heats at saturation were 0.3 to 0.7 eV too high; no compound was checked."}, "notes": ["One atom of Co took the place of one of Hf or Al or N in a supercell of 54 atoms that repeats every 9.8 Å, and the atoms were relaxed in the fixed cell. Each of four unlike sites was calculated.", "An element's sites are numbered in the order in which the structure lists them.", "The values leave out spin–orbit coupling."], "caution": "Some of these results are doubtful; see the notes after them.", "values": {"replaces": "Hf", "site": ["Hf", "4d", "1/3", "2/3", 0], "heat_of_solution_from_its_element_eV": -0.01, "chemical_potential_of_the_replaced_atom_for_that_heat_from_its_element_eV": -0.28, "heat_of_solution_at_saturation_eV": 0.62, "change_of_volume_Å3_per_solute_atom": -12.8, "solute_moment_μB": 1.3}, "structure": {"cell": {"a": 8.053, "c": 5.651}, "sites": [["Hf", "4d", "1/3", "2/3", 0], ["Hf", "6g", 0.225, 0, 0.25], ["Al", "6g", 0.5962, 0, 0.25], ["N", "2b", 0, 0, 0]], "relaxed_in": "r²SCAN", "starting_structure": "a calculated one from the Materials Project"}, "ground_state": {"method": "r²SCAN", "program": "dft", "energy_above_hull_meV_per_atom": 50, "magnetic_order": "none"}, "notes_on_the_results": {"notes": ["Its heat of solution on Hf1 is −0.01 eV, counted from ferromagnetic fcc Co (space group Fm-3m, lower in r²SCAN than its usual form). By these energies the host lies above a mixture of other phases, and so can't grow in equilibrium. The conditions that those would set stand in for its growth, with a chemical potential, counted from the element at 0 K, of −0.28 eV for Hf. The heat would be 0.11 eV on Al, 0.63 eV on N and 2.74 eV on Hf2. At saturation the heat on Hf1 is 0.62 eV, with chemical potentials, counted from the elements at 0 K, of −0.63 eV for Co and −0.28 eV for Hf, in equilibrium with solid Hf₆Al₇ from Alexandria, solid Hf₄Al₃ from the Materials Project and solid Co₂HfAl from the Materials Project. That heat depends on how stable solid Hf₆Al₇ really is, for which only a predicted structure was used. The higher the heat at saturation, the less dissolves. The host lies 50 meV per atom above its competing phases of other formulas, and is taken as level with them for the chemical potentials, which is a convention: setting them by the host and some of those phases could move a heat by many times that much. r²SCAN puts the magnetic metal Co too low in energy beside many of its compounds, so a heat that is counted from it may be some tenths of an eV too high, above all where the solute loses its moment.", "With the Co on Hf1, relaxing moves the nearest atoms: 2 Hf by 0.10 Å inwards; 6 Al by 0.16 Å inwards. The Co stays on the site, and as nearest neighbours has 6 Al at 2.67 Å and 2 Hf at 2.72 Å. By the cell's stress and the host's bulk modulus, each atom of Co would shrink the crystal by 12.8 Å³, or 73% of a mean atom's volume. For the fixed cell's strain, 0.05 eV has been taken off its energy there. For a large misfit, larger cells changed the heats by up to 0.2 eV in our three tests, and may change them by more. The Co has a moment of 1.33 μB. A real solute's may fluctuate or be screened, which this calculation can't show, and its size and heat depend on it. The cell has a net moment of 0.74 μB, along the solute's.", "On Al the Co would change the volume by −5.9 Å³, has a moment of 0.86 μB, and has 9 Hf at 2.63 to 3.47 Å, 2 Al at 2.75 to 3.79 Å and 2 N at 3.44 to 3.68 Å. On N it would change the volume by +11.6 Å³, ends 1.18 Å off the site, has next to no moment, and has 3 Hf at 2.22 to 2.53 Å and 1 Al at 2.64 Å. On Hf2 it would change the volume by −2.4 Å³, ends 0.61 Å off the site, has a moment of 1.93 μB, and has 1 N at 2.48 Å, 4 Al at 2.71 to 2.83 Å and 2 Hf at 2.90 Å.", "No site between the atoms was calculated. Each cell was relaxed again after the Co had been pushed 0.3 Å off its place, so that no symmetry could hold it. That lowered the cell's energy by 0.45 eV for the lone Co on N, and the results above are for that form. A lower form may still have been missed. Zero-point motion and the entropy of vibrations are left out."]}, "run_times": {"this_property": ["Choice of a supercell: 2 s on 16 vCPUs (AMD EPYC).", "r²SCAN single point (18 atoms, 525 k-points): 2.4 min on 16 vCPUs (AMD EPYC).", "r²SCAN single point, 15 runs: from 66 s (54 atoms, 175 k-points) to 15 min (54 atoms, 175 k-points, spin-polarised) on 16 vCPUs, summing to 71 min.", "r²SCAN relaxation in a fixed cell, 20 runs (54 atoms, 3×3×3 k-mesh): from 30 s (5 steps) to 15 min (spin-polarised, 19 steps) on 16 vCPUs (AMD EPYC), summing to 77 min.", "Together these used 40 vCPU-hours.", "Its runs, timed or not, include those on the perfect crystal, but not any shared ones behind its elements' energies and its competing phases."]}}